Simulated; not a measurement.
{"formula": "Y2MgGa9", "space_group": "P4/mmm", "property": "orbital make-up of the electronic states", "method": {"name": "r²SCAN, with Löwdin's projections of the states", "program": "our DFT code", "known_error": "In our tests on 61 crystals, our DFT code and VASP agreed within 0.05 eV on a centre and 1 point on a share nine times in ten, but another choice of orbitals often changes a share by 10 to 60% of itself, and typically moves a centre by 0.1 eV, or by 0.3 for an early metal's d and 0.7 for a metal's p."}, "notes": ["Our DFT code projects the states on free atoms' orbitals, made orthogonal by Löwdin's method, and our own script averages over energy, so counts and shares are approximate.", "A shell's centre is the mean energy of the middle 80% of its filled states, over all its element's atoms, and its marks are the means around their 10% and 90% points. Its count includes its share of the bonds, so a formally empty shell has one too.", "Energies are from the Fermi level, and states are counted down to −17 eV. A shell may have gaps between its marks, so its centre is a mean and needn't be a level. Weight in a distant band can pull a mark far out, and the centre too.", "Densities of states are of both spins, and are converged to about 5%, except beside narrow peaks and in dips. Those at the Fermi level are averaged over about 0.1 eV, so beside a steep edge they take in its tail.", "The rest of the states lies in shells that aren't named, such as most elements' outer s, or in no orbital, as between the atoms. Most metals' empty p shells aren't projected on, so their neighbours' counts and shares take in part of that weight.", "The d shell of Y is wide enough to take in part of the neighbours' states, so its weight in the filled states and at the Fermi level can be too high."], "structure": {"cell": {"a": 4.219, "c": 12.609}, "sites": [["Y", "2g", 0, 0, 0.328], ["Mg", "1a", 0, 0, 0], ["Ga", "1c", 0.5, 0.5, 0], ["Ga", "2e", 0, 0.5, 0.5], ["Ga", "2h", 0.5, 0.5, 0.3416], ["Ga", "4i", 0, 0.5, 0.1547]], "relaxed_in": "r²SCAN", "starting_structure": "a calculated one from the Alexandria database"}, "values": {"filled_shells": {"Y 4d": {"electrons_per_atom": 2.4, "centre_eV": -2.77, "lower_mark_eV": -6.8, "upper_mark_eV": -0.6}, "Ga 4s": {"electrons_per_atom": 1.2, "centre_eV": -6.02, "lower_mark_eV": -9.6, "upper_mark_eV": -1.8}, "Ga 4p": {"electrons_per_atom": 2.0, "centre_eV": -3.54, "lower_mark_eV": -8.3, "upper_mark_eV": -0.8}}, "states_at_the_fermi_level_per_eV_per_atom": 0.38, "mean_states_per_eV_per_atom_in_ranges_from_the_fermi_level": {"−1.5 to 0 eV": 0.37, "−0.3 to 0 eV": 0.38, "0 to 0.3 eV": 0.37, "0 to 1.5 eV": 0.39}, "shares_at_the_fermi_level_percent": {"Ga 4p": 56, "Ga 4s": 20, "Y 4d": 19, "the rest": 4}, "states_at_the_fermi_level_per_eV_per_atom_of_its_element": {"Y 4d": 0.45, "Ga 4s": 0.1, "Ga 4p": 0.29}}, "ground_state": {"method": "r²SCAN", "program": "our DFT code", "energy_above_hull_meV_per_atom": 75, "magnetic_order": "none"}, "notes_on_the_results": {"notes": ["Within 1.5 eV of the Fermi level the density of states, per eV and atom and averaged over about 0.1 eV, is highest (0.53) at the lower end of that range. Within 1.5 eV of the Fermi level it is lowest (0.26) at −0.60 eV."]}, "run_times": {"this_property": ["Our DFT code, r²SCAN single point with density of states (12 atoms, 243 k-points, 1,536-point k-mesh for the density of states): 21 s on 16 vCPUs (AMD EPYC)."]}}